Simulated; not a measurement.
{"formula": "GeAs4Te7", "space_group": "P-3m1", "property": "relaxed structure and formation energy", "method": {"name": "r²SCAN+rVV10", "program": "dft", "known_error": "On layered crystals in our tests, it missed measured formation enthalpies by 0.08 eV per atom and volumes by 1.9% on average. Its competing phases and elements may have used one too. Put on one zero, their energies agreed within 0.13 meV per atom in nine of ten, but about one magnetic run in fifty ended in another state."}, "notes": ["A learned potential took the relaxation's first steps, and DFT finished it. No distortion of lower symmetry was looked for, except any that an order of spins or orbitals brings, so the crystal may be unstable against one.", "The values with spin–orbit coupling rest on a further run, with no atom moved. All the others leave it out.", "The hull is built from a list of measured and predicted phases of these elements, in the same method. Most of those were relaxed by a learned potential and then loosely by DFT, which in a few left the potential's cell as it was.", "A label such as As1 counts that element's sites, in the structure's order.", "The formation energy is relative to diamond Ge, grey As and trigonal Te.", "Our list of phases has no other structure of this formula, so none was compared.", "Its two gaps alone don't show whether spin–orbit coupling has inverted the bands.", "With spin–orbit coupling a gap in r²SCAN+rVV10 is usually too narrow, unless the bands are inverted, so it needn't be nearer the real one than the gap without."], "caution": "Some of these results are doubtful; see the notes after them.", "structure": {"cell": {"a": 4.076, "c": 23.176}, "sites": [["Ge", "1a", 0, 0, 0], ["As", "2d", "1/3", "2/3", 0.1556], ["As", "2d", "1/3", "2/3", 0.421], ["Te", "1b", 0, 0, 0.5], ["Te", "2c", 0, 0, 0.223], ["Te", "2d", "1/3", "2/3", 0.6472], ["Te", "2d", "1/3", "2/3", 0.9247]], "relaxed_in": "r²SCAN+rVV10", "before_relaxation": {"source": "a calculated one from the Materials Project", "space_group": "P-3m1", "cell": {"a": 4.123, "c": 23.53}, "sites": [["Ge", "1a", 0, 0, 0], ["As", "2d", "1/3", "2/3", 0.155], ["As", "2d", "1/3", "2/3", 0.4215], ["Te", "1b", 0, 0, 0.5], ["Te", "2c", 0, 0, 0.2217], ["Te", "2d", "1/3", "2/3", 0.6459], ["Te", "2d", "1/3", "2/3", 0.9244]]}}, "values": {"formation_energy_eV_per_atom": 0.003, "energy_above_hull_meV_per_atom": 21, "cohesive_energy_eV_per_atom": 2.82, "band_gap_eV": 0.32, "gap_is_direct": false, "least_direct_gap_eV": 0.42, "density_g_per_cm3": 6.3, "volume_Å3_per_atom": 27.79, "magnetic_order": "none", "formation_energy_with_spin_orbit_eV_per_atom": 0.007, "band_gap_with_spin_orbit_eV": 0.13, "least_direct_gap_with_spin_orbit_eV": 0.23, "dimensions_of_bonding": 2, "is_polar": false, "nearest_neighbours_Å": {"As–Te": 2.83, "Ge–Te": 2.93}, "neighbours": {"Ge": "6 Te at 2.93 Å [GeTe₆ octahedron]", "As1 and As2": "6 Te at 2.83 to 3.00 Å", "Te1": "6 As at 2.98 Å", "Te2 and Te3": "3 As at 2.83 to 2.84 Å", "Te4": "3 Ge at 2.93 Å and 3 As at 3.00 Å"}, "lowest_mixture_of_other_formulas": [{"formula": "As2Te3", "space_group": "C2/m", "share_of_atoms": 0.417, "formation_energy_eV_per_atom": -0.007, "structure_is_from": "the Materials Project"}, {"formula": "Te", "share_of_atoms": 0.333}, {"formula": "GeAs2", "space_group": "Pbam", "share_of_atoms": 0.25, "formation_energy_eV_per_atom": -0.059, "structure_is_from": "the Materials Project"}], "energy_above_that_mixture_meV_per_atom": 21}, "notes_on_the_results": {"notes": ["With a gap as narrow as this crystal's, r²SCAN+rVV10 can put the wrong valley lowest, as it does in Ge.", "Through its 6 As, Te1 shares edges with 12 Te, and corners with 6 Te (Te–As–Te 176°). Through their 3 As, Te2 to Te4 each share edges with 3 Te, and corners with 9 Te (Te–As–Te 86 to 176°). That count leaves out Ge.", "The strongest bonds, judged by their lengths, form layers, and the shortest contact between those is Te–Te at 3.82 Å.", "The relaxed crystal is itself among the listed phases, one from the Materials Project, and the Materials Project or the COD lists a sample in its space group.", "No moments survive from a start with parallel spins.", "The band gap is indirect, from a point near k = (0, 0.13, 0.36) to a point near k = (0.07, 0, 0.26). At their nearest, the two edges' k-points lie 0.14 Å⁻¹ apart. The least direct gap lies at a point near k = (0.05, 0.08, 0.13). Here k is in the reciprocal axes of the conventional cell.", "In r²SCAN+rVV10, a gap as narrow as this crystal's is often half the real one, or less."]}, "run_times": {"relaxation_and_ground_state": ["r²SCAN+rVV10 single point, 2 runs (12 atoms, 36 k-points): 9 s and 19 s (spin-polarised) on 4 vCPUs (AMD EPYC).", "r²SCAN+rVV10 relaxation, 2 runs (12 atoms): 10 s (144 k-points, 5 steps) and 11 s (98 k-points, 7 steps) on 16 vCPUs (AMD EPYC).", "r²SCAN+rVV10 single point with band energies, 5 runs (12 atoms, 144 k-points): from 6 s (bands at 38 k-points) to 17 s (bands at 85 k-points) on 16 vCPUs (AMD EPYC), summing to 50 s.", "r²SCAN+rVV10+SOC single point with band energies, 2 runs (12 atoms, 36 k-points): 12 s (bands at 11 k-points) and 14 s (with a search for the band edges over many further k-points) on 16 vCPUs (AMD EPYC).", "Together these used 28 vCPU-minutes."]}}